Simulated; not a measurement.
{"formula": "PdAu2Zn6", "space_group": "Immm", "property": "orbital make-up of the electronic states", "method": {"name": "r²SCAN, with Löwdin's projections of the states", "program": "our DFT code", "known_error": "In our tests on 61 crystals, our DFT code and VASP agreed within 0.05 eV on a centre and 1 point on a share nine times in ten, but another choice of orbitals often changes a share by 10 to 60% of itself, and typically moves a centre by 0.1 eV, or by 0.3 for an early metal's d and 0.7 for a metal's p."}, "notes": ["Our DFT code projects the states on free atoms' orbitals, made orthogonal by Löwdin's method, and our own script averages over energy, so counts and shares are approximate.", "A shell's centre is the mean energy of the middle 80% of its filled states, over all its element's atoms, and its marks are the means around their 10% and 90% points. Its count includes its share of the bonds, so a formally empty shell has one too.", "In our tests against measurement (in arXiv:1505.05245 and arXiv:2007.11150), r²SCAN put the d states of Zn and Cd 1.6 to 3.2 eV too high.", "Energies are from the Fermi level, and states are counted down to −12 eV, or −17 for Zn 3d. A shell may have gaps between its marks, so its centre is a mean and needn't be a level. Weight in a distant band can pull a mark far out, and the centre too.", "Densities of states are of both spins, and are converged to about 5%, except beside narrow peaks and in dips. Those at the Fermi level are averaged over about 0.1 eV, so beside a steep edge they take in its tail.", "These states are calculated without spin–orbit coupling, which would split Au 5d."], "caution": "Some of these results are doubtful; see the notes after them.", "values": {"filled_shells": {"Pd 4d": {"electrons_per_atom": 9.6, "centre_eV": -3.15, "lower_mark_eV": -5.2, "upper_mark_eV": -1.9}, "Au 5d": {"electrons_per_atom": 9.8, "centre_eV": -5.0, "lower_mark_eV": -7.0, "upper_mark_eV": -3.7}, "Zn 3d": {"electrons_per_atom": 10.0, "centre_eV": -7.47, "lower_mark_eV": -8.0, "upper_mark_eV": -6.7}}, "states_at_the_fermi_level_per_eV_per_atom": 0.3, "mean_states_per_eV_per_atom_in_ranges_from_the_fermi_level": {"−1.5 to 0 eV": 0.34, "−0.3 to 0 eV": 0.31, "0 to 0.3 eV": 0.29, "0 to 1.5 eV": 0.28}, "shares_at_the_fermi_level_percent": {"Pd 4d": 6, "Au 5d": 4, "Zn 3d": 1, "the rest": 89}, "states_at_the_fermi_level_per_eV_per_atom_of_its_element": {"Pd 4d": 0.15, "Au 5d": 0.056, "Zn 3d": 0.006}}, "structure": {"cell": {"a": 4.396, "b": 7.121, "c": 9.311}, "sites": [["Pd", "2a", 0, 0, 0], ["Au", "4i", 0, 0, 0.3241], ["Zn", "4h", 0, 0.3057, 0.5], ["Zn", "8l", 0, 0.3027, 0.1579]], "relaxed_in": "r²SCAN", "starting_structure": "a calculated one from the Alexandria database"}, "ground_state": {"method": "r²SCAN", "program": "our DFT code", "energy_above_hull_meV_per_atom": 72, "magnetic_order": "none"}, "notes_on_the_results": {"notes": ["Within 1.5 eV of the Fermi level the density of states, per eV and atom and averaged over about 0.1 eV, is highest (0.38) at −1.15 eV. Within 1.5 eV of the Fermi level it is lowest (0.22) at the upper end of that range.", "The rest of the states lies in shells that aren't named, such as most elements' outer s, or in no orbital, as between the atoms. At the Fermi level it is so large that the named shells are a poor description. Most metals' empty p shells aren't projected on, so their neighbours' counts and shares take in part of that weight.", "The remaining notes are on the crystal's structure and ground state.", "The crystal's relaxation began in space group C2/m with 9 atoms in the primitive cell, and ended within 0.03 Å of the higher symmetry of space group Immm.", "Another structure of this formula, one from Alexandria in space group C2/m, lies 63 meV per atom below the crystal."]}, "run_times": {"this_property": ["Our DFT code, r²SCAN single point with density of states (9 atoms, 441 k-points, 2,448-point k-mesh for the density of states): 68 s on 16 vCPUs (Intel Xeon)."]}}